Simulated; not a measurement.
{"formula": "KFe(SO4)2", "space_group": "C2/m", "property": "altermagnetism and spin splitting", "method": {"name": "r²SCAN+U (U = 2.5 eV on Fe)", "program": "dft", "known_error": "Its classing of a given order agreed with a second analysis for all 137 antiferromagnets in our tests, so it is as sure as the calculated order and structure."}, "notes": ["These values belong to the calculated collinear order, which may well not be the real one, and another order would have others.", "In the calculated order, spins are opposed in half of the Fe–Fe pairs at 4.83 Å and in all at 5.19 Å. The real crystal's pattern can be another.", "The remaining notes are on the crystal's structure and ground state.", "In our tests on oxides, the gap in r²SCAN with a U missed measured ones by 0.5 eV on average, and was about as often too wide as too narrow.", "r²SCAN+U can choose the wrong magnetic order, or give one to a crystal that really has none."], "values": {"is_altermagnet": false, "largest_spin_moment_within_a_sphere_μB": 4.04}, "structure": {"cell": {"a": 8.153, "b": 5.19, "c": 7.867, "beta": 95.31}, "sites": [["K", "2a", 0, 0, 0], ["Fe", "2c", 0, 0, 0.5], ["S", "4i", 0.372, 0, 0.7025], ["O", "4i", 0.2398, 0, 0.5605], ["O", "4i", 0.3128, 0, 0.8702], ["O", "8j", 0.0232, 0.2676, 0.317]], "relaxed_in": "r²SCAN+U (U = 2.5 eV on Fe)", "starting_structure": "a measured one from the Crystallography Open Database"}, "ground_state": {"method": "r²SCAN+U", "program": "dft", "energy_above_hull_meV_per_atom": 0, "magnetic_order": "antiferromagnetic"}, "notes_on_the_results": {"notes": ["It isn't an altermagnet, since a translation takes one spin's atoms to the other's, which makes the two spins' bands the same at every k-point. None of the orders that were searched is one."]}}